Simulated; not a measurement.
{"formula": "FeWO4", "space_group": "P2/c", "property": "altermagnetism and spin splitting", "method": {"name": "r²SCAN+U (U = 2.5 eV on Fe and 3 eV on W)", "program": "dft", "known_error": "Its classing of a given order agreed with a second analysis for all 137 antiferromagnets in our tests, so it is as sure as the calculated order and structure."}, "notes": ["The values leave out spin–orbit coupling.", "The remaining notes are on the crystal's structure and ground state.", "In our tests on oxides, the gap in r²SCAN with a U missed measured ones by 0.5 eV on average, and was about as often too wide as too narrow.", "r²SCAN+U can choose the wrong magnetic order, or give one to a crystal that really has none."], "caution": "The crystal's structure or ground state is in some doubt; see the notes after the results.", "values": {"is_altermagnet": false, "largest_spin_moment_within_a_sphere_μB": 3.45}, "measured": ["Measured: ordered moment 4.75 μB (for Fe, 30 K, neutron powder diffraction).", "Measured: ordered moment 4.75 μB (for Fe, at 30 K, by neutron diffraction, on a powder)."], "structure": {"cell": {"a": 4.763, "b": 5.686, "c": 4.995, "beta": 90.16}, "sites": [["Fe", "2e", 0, 0.1719, 0.25], ["W", "2f", 0.5, 0.68, 0.25], ["O", "4g", 0.2456, 0.1247, 0.6069], ["O", "4g", 0.2888, 0.3911, 0.0652]], "relaxed_in": "r²SCAN+U (U = 2.5 eV on Fe and 3 eV on W)", "starting_structure": "a measured one from the Crystallography Open Database"}, "ground_state": {"method": "r²SCAN+U", "program": "dft", "energy_above_hull_meV_per_atom": 0, "magnetic_order": "antiferromagnetic"}, "notes_on_the_results": {"notes": ["In the calculated order, spins are parallel out to 4.49 Å, and opposed in all of the Fe–Fe pairs at 4.76 Å and in none at 5.00 Å. The real crystal's pattern can be another.", "It isn't an altermagnet, since a translation takes one spin's atoms to the other's, which makes the two spins' bands the same at every k-point. None of the orders that were searched is one.", "The remaining notes are on the crystal's structure and ground state.", "One compound that might be among its lowest competing phases, W₈O₂₁ (from the Materials Project, space group Pbam, with 116 atoms in its primitive cell), went uncalculated, so the energy above the hull may be too low.", "The lowest calculated mixture of competing phases rests on the fitted energy of Fe, with which that metal's compounds are usually off by 0.1 eV for each of its atoms, and seldom by over 0.3. Alloys and other metal-rich compounds of Fe are left out in r²SCAN+U, and one of them might lower the mixture."]}}